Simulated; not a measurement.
{"formula": "Sc3CrO6", "space_group": "R-3", "property": "the optical frequencies, with the atoms that move in each", "method": {"name": "lattice dynamics at Γ, starting from the crystal as relaxed in HSE06+D3", "program": "our DFT code", "run_in": "HSE06+D3", "as_run": ["Our DFT code calculated the vibrations at Γ by perturbation theory in HSE06+D3, for the relaxed crystal, in its magnetic order and averaged over that order's domains. The force constants come from a coarser k-mesh than usual, on which soft polar vibrations come out too soft."], "in_general": "The harmonic frequencies at the zone centre of the primitive cell are calculated in the ground state's own method and magnetic order, for a metal or an insulator. They leave out the longitudinal shift, anharmonicity and the rest of the zone, so they can't show that a crystal is stable. Against 15 or more crystals' measurements, r²SCAN's and HSE06's highest frequency was typically 2 or 3% off, more if soft. Our DFT code gives the force constants, or VASP the forces on displaced atoms, from which our own scripts take them. The scripts impose the crystal's symmetry and the acoustic sum rule, and find the modes."}, "structure": {"cell": {"a": 8.696, "c": 10.129}, "sites": [["Sc", "18f", 0.0429, 0.2675, 0.2047], ["Cr", "3a", 0, 0, 0], ["Cr", "3b", 0, 0, 0.5], ["O", "18f", 0.0245, 0.2082, 0.4007], ["O", "18f", 0.0275, 0.1869, 0.8788]], "relaxed_in": "HSE06+D3", "starting_structure": "a calculated one from the Alexandria database"}, "values": {"lowest_optical_vibration_at_Γ_in_cm⁻¹": 170, "highest_vibration_at_Γ_without_the_longitudinal_shift_in_cm⁻¹": 728}, "notes_on_the_results": {"notes": ["Our DFT code calculated the vibrations at Γ by perturbation theory in HSE06+D3, for the relaxed crystal, in its magnetic order and averaged over that order's domains. The force constants come from a coarser k-mesh than usual, on which soft polar vibrations come out too soft.", "Optical vibrations at Γ in cm⁻¹, each with the element that has the largest share of its kinetic energy: 170 (×2, 58% Sc), 180 (50% Sc), 224 (90% Sc), 232 (×2, 41% Cr), 245 (×2, 87% Sc), 256 (66% Sc), 263 (92% Sc), 284 (×2, 52% O), 301 (62% Cr), 328 (×2, 62% O), 331 (×2, 42% O), 340 (80% O), 347 (×2, 45% Sc), 347 (64% Sc), 366 (65% O), 378 (×2, 56% O), 386 (×2, 66% O), 398 (86% O), 405 (×2, 67% Sc), 418 (93% O), 421 (×2, 66% O), 424 (75% O), 439 (×2, 86% O), 442 (65% O), 452 (×2, 59% O), 454 (82% O), 467 (96% O), 493 (×2, 77% O), 496 (61% O), 534 (×2, 94% O), 555 (74% O), 560 (×2, 89% O), 591 (×2, 99% O), 625 (95% O), 661 (×2, 90% O), 664 (×2, 97% O), 692 (96% O), 728 (97% O). In a polar crystal these are the transverse frequencies.", "Each element's frequency in cm⁻¹, if one of its atoms moved in every primitive cell, all in step, with the other atoms held, as a root mean square over sites and directions: Sc 322, Cr 359 and O 484. The root mean square of all the frequencies at Γ, with the three acoustic ones as zero, is 430 cm⁻¹."]}, "run_times": {"this_calculation": ["Our DFT code, HSE06+D3 DFPT Γ-point phonons with their ground state (40 atoms, 2×2×2 k-mesh, spin-polarised): 2.9 h on 32 vCPUs (AMD EPYC)."]}}